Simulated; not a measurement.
{"formula": "MgC20N2F28", "space_group": "P-1", "property": "spin–orbit splittings at the band edges", "method": {"name": "r²SCAN with spin–orbit coupling", "program": "dft", "known_error": "In our tests on 11 semiconductors with no atom heavier than tellurium, r²SCAN's split-off energies were typically 5% under the measured ones (in Carrier and Wei, arXiv:cond-mat/0403409), while its gaps are usually too narrow, and its spin splittings have had only one test against measurement (Sakano et al., arXiv:1205.3005)."}, "notes": ["The bands, and so the gap, were made self-consistent with spin–orbit coupling, with no atom moved.", "The crystal has an inversion, which with time reversal keeps every level twofold, so no band's spins are split.", "Coordinates of k are in the reciprocal axes of the conventional cell.", "The remaining notes are on the crystal's structure and ground state.", "In a crystal of molecules, the gap in r²SCAN+rVV10 was typically 35 to 45% narrower than by G₀W₀ in our tests."], "values": {"r²SCAN_gap_without_the_coupling_eV": 4.06, "r²SCAN_gap_with_the_coupling_eV": 4.06, "valence_top_at": "zone-boundary point k = (0, 0, 0.5)", "conduction_bottom_at": "Γ", "valence_spin_splitting_meV": 0, "valence_spin_splitting_coefficient_α_eV_Å": 0, "conduction_spin_splitting_meV": 0, "conduction_spin_splitting_coefficient_α_eV_Å": 0}, "structure": {"cell": {"a": 6.591, "b": 9.763, "c": 10.278, "alpha": 63.59, "beta": 87.55, "gamma": 75.67}, "sites": [["Mg", "1a", 0, 0, 0], ["C", "2i", 0.1168, 0.839, 0.2966], ["C", "2i", 0.1262, 0.13, 0.693], ["C", "2i", 0.1812, 0.9954, 0.2631], ["C", "2i", 0.2281, 0.7107, 0.4467], ["C", "2i", 0.2805, 0.5257, 0.2299], ["C", "2i", 0.3124, 0.6774, 0.1794], ["C", "2i", 0.3471, 0.4241, 0.8939], ["C", "2i", 0.3838, 0.5727, 0.8404], ["C", "2i", 0.4302, 0.4022, 0.2221], ["C", "2i", 0.5034, 0.6968, 0.1177], ["N", "2i", 0.1578, 0.8073, 0.1736], ["F", "2i", 0.1038, 0.1045, 0.1207], ["F", "2i", 0.1013, 0.4964, 0.2862], ["F", "2i", 0.1053, 0.0653, 0.3455], ["F", "2i", 0.1925, 0.256, 0.6662], ["F", "2i", 0.1688, 0.5773, 0.491], ["F", "2i", 0.1716, 0.3983, 0.9588], ["F", "2i", 0.1825, 0.763, 0.548], ["F", "2i", 0.2037, 0.0736, 0.6008], ["F", "2i", 0.2175, 0.0149, 0.8312], ["F", "2i", 0.2426, 0.6902, 0.8514], ["F", "2i", 0.3953, 0.259, 0.2727], ["F", "2i", 0.3873, 0.9737, 0.2651], ["F", "2i", 0.4367, 0.6762, 0.4418], ["F", "2i", 0.4572, 0.1607, 0.9361]], "relaxed_in": "r²SCAN+rVV10", "starting_structure": "a measured one from the Crystallography Open Database"}, "ground_state": {"method": "r²SCAN+rVV10", "program": "dft", "energy_above_hull_meV_per_atom": 309, "magnetic_order": "none"}, "notes_on_the_results": {"notes": ["Without the coupling, neither edge is a threefold level that lies clear of the other bands, so no split-off energy is given.", "The remaining notes are on the crystal's structure and ground state.", "Its volume ends 5% smaller than in the measured structure from which it began. The calculation leaves out thermal and zero-point expansion."]}, "run_times": {"this_property": ["r²SCAN single point, 2 runs (51 atoms): 38 s (24 k-points) and 2.2 min (80 k-points) on 4 vCPUs (Intel Xeon 6975P-C).", "r²SCAN single point with band energies (51 atoms, 24 k-points, bands at 52 k-points): 93 s on 4 vCPUs (Intel Xeon Platinum 8259CL).", "r²SCAN single point with band energies (51 atoms, 24 k-points, bands at 14 k-points): 3 s on one H100 GPU.", "r²SCAN+SOC single point with band energies (51 atoms, 24 k-points, with a search for the band edges over many further k-points): 50 s on 16 vCPUs (Intel Xeon).", "Together these used 31 vCPU-minutes and 3 s of an H100."]}}